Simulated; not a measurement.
{"material": "amorphous As₁₈Se₆₃Te₁₉", "family": "infrared chalcogenide glasses", "design": {"base": "Se", "second": "Te", "second_percent": 19, "third": "As", "third_percent": 18, "fourth": null, "fourth_percent": 0}, "nominal_atomic_percent": {"As": 18.0, "Se": 63.0, "Te": 19.0}, "method": "One cell of this glass, which learned potentials quenched from the melt and DFT then relaxed. One cell's values scatter about the glass's. The melts were cooled under a load, which was chosen to bring six trial glasses near their measured densities. So fast a quench leaves more disorder than a real glass has, and the composition may really crystallise or unmix. VASP then calculated the cells in r²SCAN+rVV10 at one k-point, without spin. A cell counts as relaxed if no force is over 0.15 eV/Å. A learned potential proposes how the ions follow a strain or a field, and directions in which it slides are pinned. That can leave one cell's modulus a fifth too high. The moduli are Voigt's averages, an upper bound. Neighbours are counted within 0.4 Å of the sum of their covalent radii but not across four-membered rings, and their means are over the atoms. The mean bond length averages each kind of bond's median. The formation energy is from the elements' crystals and molecules, whose runs had their own cutoff and k-meshes, with no correction. The electrons' responses are plain r²SCAN's. The spectrum is of independent electrons on a finer mesh, with the empty bands raised by HSE06's shift. Tauc's line is fitted where α is 100,000 to 400,000 per cm. The index is at 1550 nm, from that spectrum alone. The index leaves out the defects' absorption, below the Tauc gap or under 0.25 eV in r²SCAN. A nearly gapless cell's index can be a fifth from the others'.", "check_against_measurements": {"summary": "Against measurements on chalcogenide films and glasses, this method's mean error, and its root-mean-square error in a change, were: density 3% low and 4% (32 cases, and 1 with no value); Young's modulus 14% low and 20% (32 cases); index 7% high and 11% (18 cases); dielectric constant κ 4% high and 24% (8 cases, and 2 with no value); Tauc gap 22% low and 29% (27 cases). Over amorphous materials of all sorts, they were 1% high and 2% for 50 bond lengths, and 1% high and 13% for 53 coordination numbers. Between like materials the Tauc gap did no better than predicting no change. There were too few cases to judge dielectric constant κ. No formation energy or thermal conductivity was compared.", "properties": {"density": {"bar": "met", "least_change_taken_as_resolved": "10%"}, "Young's modulus": {"bar": "missed, with an error in a change of 20%, against a bar of 13% and 44% for predicting no change", "least_change_taken_as_resolved": "22%"}, "refractive index": {"bar": "missed, with an error in a change of 11%, against a bar of 3.5% and 22% for predicting no change", "least_change_taken_as_resolved": "13%"}, "mean bond length": {"bar": "missed, with an error in a change of 2.7% among films, against a bar of 2% and 22% for predicting no change", "least_change_taken_as_resolved": "4%"}, "mean coordination number": {"bar": "missed, with an error in a change of 13% (15% among films), against a bar of 10% and 69% for predicting no change", "least_change_taken_as_resolved": "17%"}}, "failed": {"Tauc gap, between like materials": "an error in a change of 29%, against a bar of 9% and 24% for predicting no change"}}, "atoms_in_the_cell": {"As": 18, "Se": 63, "Te": 19}, "density_g_per_cm3": 4.717, "youngs_modulus_gpa": 15.748, "mean_coordination": 2.2, "mean_bond_length_angstrom": 2.48, "formation_energy_ev_per_atom": 0.037, "bulk_modulus_gpa": 12.989, "shear_modulus_gpa": 6.066, "failures": [], "structure_from_the_learned_potential": {"cubic_cell_side_angstrom": 14.488, "positions_angstrom": {"As": [[8.797, 11.482, 13.077], [11.65, 11.866, 0.159], [6.963, 5.967, 13.869], [8.369, 7.392, 4.167], [11.65, 5.787, 7.936], [7.546, 11.299, 7.275], [0.633, 6.375, 7.697], [13.685, 2.268, 3.773], [0.424, 6.668, 12.546], [2.036, 8.745, 5.206], [12.776, 12.686, 3.494], [3.01, 0.116, 11.426], [8.119, 6.782, 8.438], [13.744, 13.944, 6.653], [4.115, 0.142, 0.188], [0.619, 10.076, 1.971], [2.643, 2.914, 0.954], [4.256, 2.463, 7.657]], "Se": [[6.503, 5.736, 9.843], [10.065, 5.986, 9.744], [11.669, 12.931, 6.202], [8.404, 4.493, 12.504], [5.598, 13.866, 8.966], [5.086, 8.954, 4.663], [7.235, 4.866, 1.469], [0.198, 13.871, 4.378], [2.761, 0.559, 7.35], [8.634, 5.085, 4.824], [5.152, 14.142, 12.53], [11.335, 8.822, 2.709], [13.356, 6.872, 9.265], [4.078, 2.29, 11.149], [12.85, 11.946, 10.21], [6.123, 9.123, 10.006], [7.703, 12.242, 11.039], [8.086, 0.677, 12.144], [10.467, 10.923, 2.115], [13.598, 12.842, 1.119], [9.619, 7.252, 2.12], [13.794, 10.484, 3.94], [14.209, 2.012, 1.383], [6.38, 1.331, 7.869], [8.403, 10.901, 5.043], [13.358, 4.714, 3.72], [4.744, 5.205, 13.227], [8.155, 1.452, 2.394], [4.018, 7.297, 12.395], [2.407, 11.74, 2.22], [11.412, 1.489, 3.453], [2.038, 9.934, 11.505], [8.729, 2.42, 13.63], [14.38, 7.981, 6.082], [7.423, 5.023, 6.887], [4.928, 2.441, 0.377], [9.539, 10.576, 8.476], [10.215, 14.299, 11.589], [13.058, 1.859, 6.757], [5.328, 8.147, 1.09], [2.333, 7.495, 8.995], [9.355, 14.27, 1.239], [8.077, 0.859, 4.644], [0.549, 0.848, 9.763], [3.324, 6.719, 5.474], [1.932, 0.436, 13.59], [4.221, 13.169, 7.216], [2.203, 7.685, 13.839], [2.481, 1.287, 2.789], [2.699, 5.036, 2.156], [12.572, 9.877, 13.622], [5.972, 9.417, 7.64], [6.888, 9.988, 1.15], [13.75, 6.403, 0.123], [4.607, 3.299, 5.395], [7.918, 9.33, 13.364], [1.013, 4.299, 12.47], [1.802, 11.792, 12.999], [10.796, 7.404, 6.369], [13.157, 1.183, 11.277], [2.107, 11.298, 9.555], [1.633, 8.114, 2.913], [3.441, 11.303, 0.157]], "Te": [[5.992, 6.69, 3.082], [4.737, 1.233, 3.945], [10.263, 0.038, 9.01], [11.344, 5.959, 13.678], [4.456, 6.328, 7.925], [6.131, 11.107, 3.796], [2.554, 4.174, 10.399], [9.803, 2.725, 9.186], [12.073, 3.356, 10.813], [14.344, 10.703, 8.522], [11.979, 1.906, 0.153], [0.553, 2.932, 8.325], [10.306, 1.857, 5.79], [11.305, 9.965, 6.757], [1.34, 4.652, 4.286], [10.812, 4.168, 1.179], [11.456, 10.131, 11.372], [5.345, 11.239, 11.177], [7.339, 12.802, 0.556]]}}, "structure_relaxed_by_dft": {"cubic_cell_side_angstrom": 14.549, "positions_angstrom": {"As": [[8.739, 11.582, 13.175], [11.629, 12.033, 0.174], [7.038, 6.149, 14.006], [8.534, 7.353, 4.163], [11.852, 5.822, 8.019], [7.55, 11.169, 7.37], [0.819, 6.512, 7.749], [13.646, 1.973, 4.101], [0.591, 6.683, 12.568], [1.895, 8.615, 4.834], [12.696, 12.818, 3.456], [2.905, 0.148, 11.448], [8.339, 6.792, 8.191], [13.68, 13.927, 6.745], [4.171, 0.067, 0.089], [0.416, 10.238, 1.879], [2.745, 2.945, 0.856], [4.072, 2.405, 7.672]], "Se": [[6.583, 5.564, 9.501], [10.188, 6.047, 9.745], [11.658, 12.896, 6.167], [8.631, 4.835, 12.685], [5.558, 13.923, 9.004], [5.226, 8.896, 4.936], [7.266, 4.903, 1.475], [0.046, 14.141, 4.336], [2.756, 0.395, 7.248], [8.839, 4.986, 4.621], [5.069, 14.125, 12.435], [11.397, 8.97, 2.708], [13.542, 6.971, 9.315], [3.973, 2.323, 11.166], [12.842, 12.145, 10.323], [6.448, 8.976, 10.171], [7.635, 12.302, 11.127], [7.924, 1.082, 12.28], [10.502, 11.093, 2.177], [13.619, 13.002, 1.145], [9.736, 7.396, 2.069], [13.94, 10.75, 4.002], [14.364, 2.139, 1.726], [6.238, 1.424, 8.07], [8.459, 10.85, 5.154], [13.919, 5.142, 4.224], [4.986, 5.304, 13.028], [7.995, 1.327, 2.378], [4.152, 7.402, 12.379], [2.425, 11.612, 2.142], [11.385, 1.558, 3.504], [2.061, 9.885, 11.476], [8.804, 2.699, 13.746], [0.005, 8.283, 6.333], [7.704, 4.949, 6.737], [5.003, 2.378, 0.274], [9.592, 10.588, 8.582], [9.918, 14.503, 11.731], [12.879, 1.664, 7.017], [5.216, 8.234, 1.368], [2.656, 7.567, 8.934], [9.313, 14.473, 1.012], [8.157, 0.414, 4.539], [0.346, 0.828, 9.92], [3.04, 6.519, 5.261], [1.931, 0.421, 13.687], [4.395, 13.251, 7.081], [2.359, 7.674, 13.904], [2.57, 1.345, 2.78], [2.949, 5.075, 2.035], [12.612, 10.072, 13.741], [6.118, 9.161, 7.776], [6.886, 9.92, 1.166], [13.838, 6.779, 14.548], [4.789, 3.297, 5.473], [7.909, 9.375, 13.455], [0.954, 4.273, 12.65], [1.825, 11.699, 13.025], [10.903, 7.387, 6.408], [12.825, 1.077, 11.24], [2.116, 11.317, 9.572], [1.064, 8.03, 2.662], [3.519, 11.222, 0.083]], "Te": [[6.121, 6.644, 3.185], [4.86, 1.341, 3.898], [10.011, 0.105, 9.114], [11.462, 6.09, 13.661], [4.582, 6.069, 7.895], [6.104, 11.053, 4.063], [2.334, 4.126, 10.48], [9.741, 2.795, 9.158], [11.949, 3.359, 10.914], [14.339, 10.844, 8.665], [12.32, 2.067, 0.233], [0.353, 2.814, 8.367], [10.036, 1.743, 5.776], [11.304, 9.989, 6.8], [1.685, 4.465, 4.254], [11.15, 4.348, 1.205], [11.51, 10.292, 11.466], [5.419, 11.061, 11.209], [7.34, 12.799, 0.623]]}}, "run_times": ["melt and quench on a learned NEP in LAMMPS, and an anneal on PET-MAD-S 1.6, 6 runs (100 atoms): 859 to 1,311 s each on 4 vCPUs (AMD EPYC, Intel Xeon).", "r²SCAN+rVV10 relaxation in VASP, 6 runs (100 atoms): 858 to 3,041 s each on 16 vCPUs (AMD EPYC).", "r²SCAN response to a field in VASP, 2 runs (100 atoms): 1,433 to 2,756 s each on 16 vCPUs (AMD EPYC, Intel Xeon).", "r²SCAN+rVV10 force constants in VASP, 2 runs (100 atoms): 500 to 678 s each on 16 vCPUs (AMD EPYC, Intel Xeon).", "r²SCAN+rVV10 elastic constants in VASP, 6 runs (100 atoms): 992 to 1,964 s each on 16 vCPUs (AMD EPYC).", "HSE06 levels in VASP, 4 runs (100 atoms): 224 to 337 s each on 16 vCPUs (AMD EPYC).", "r²SCAN optical spectrum in VASP, 4 runs (100 atoms): 359 to 961 s each on 16 vCPUs (AMD EPYC, Intel Xeon).", "r²SCAN response to a field in VASP, with no result, 2 runs: 74 to 183 s each on 16 vCPUs (AMD EPYC, Intel Xeon)."]}